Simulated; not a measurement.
{"formula": "Co3Pt7", "space_group": "C2/m", "property": "magnetocrystalline anisotropy and orbital moments", "method": {"name": "r²SCAN with spin–orbit coupling, by second variation with a local stand-in for r²SCAN's exchange–correlation kernel in the spins' response", "program": "dft", "known_error": "On 20 ferromagnetic metals in our tests, given their measured structures and orders, it had the measured easy direction for 15 and the anisotropy constant within a factor of two for 10, but another order can reverse its sign."}, "notes": ["Orbital moments are means over a site's atoms, within atomic spheres, in second variation, and positive where parallel to the atom's spin.", "The anisotropy field is 2K/M, the magnetic hardness is √(K/μ₀M²), and the bound on the energy product is for a coercivity as large as that field.", "The finest k-mesh has 7,776 points, with 87 empty bands and a smearing of 0.1 eV.", "The anisotropy is for 0 K, and includes the dipolar energy. We haven't tested the orbital moments against measurements.", "An element's sites are numbered as they come in the structure.", "The remaining notes are on the crystal's structure and ground state.", "r²SCAN puts the magnetic metals Cr, Fe and Co too low in energy beside many of their compounds, so one that has been made can seem unstable, most of all where that element is among its competing phases.", "r²SCAN can give a metal moments that are too large, or that the real one lacks, and can choose the wrong order."], "caution": "Some of these results are doubtful; see the notes after them.", "values": {"anisotropy_constant_MJ_per_m3": 2.48, "anisotropy_energy_meV_per_magnetic_atom": 0.73, "easy_axis": "[0.24 0 1]", "hard_axis": "b", "direction_is_clear_of_the_k_point_error": true, "anisotropy_field_T": 8.7, "magnetic_hardness_parameter": 2.45, "bound_on_the_energy_product_kJ_per_m3": 103, "spin_magnetisation_T": 0.72, "orbital_moments_μB": {"spins along [0.24 0 1]": {"Co1": 0.056, "Co2": 0.074, "Pt1": 0.057, "Pt2": 0.059, "Pt3": 0.068, "Pt4": 0.057}, "spins along [−0.83 0 1]": {"Co1": 0.069, "Co2": 0.051, "Pt1": 0.061, "Pt2": 0.065, "Pt3": 0.064, "Pt4": 0.057}}}, "structure": {"cell": {"a": 13.893, "b": 3.836, "c": 5.45, "beta": 101.13}, "sites": [["Co", "2a", 0, 0, 0], ["Co", "4i", 0.2045, 0, 0.5971], ["Pt", "2c", 0, 0, 0.5], ["Pt", "4i", 0.2016, 0, 0.1078], ["Pt", "4i", 0.3966, 0, 0.6945], ["Pt", "4i", 0.4007, 0, 0.199]], "relaxed_in": "r²SCAN", "starting_structure": "a calculated one from the Alexandria database"}, "ground_state": {"method": "r²SCAN", "program": "dft", "energy_above_hull_meV_per_atom": 22, "magnetic_order": "ferromagnetic"}, "notes_on_the_results": {"notes": ["Spin–orbit coupling is added to the collinear state by second variation. In r²SCAN the spin moments within atomic spheres are Co1 2.27, Co2 2.25, Pt1 0.34, Pt2 0.36, Pt3 0.38, Pt4 0.32 μB. The magnetic atoms are taken to be those of Co1 and Co2.", "The easiest direction is [0.24 0 1]. Spins along [−0.83 0 1] cost 0.73 meV per magnetic atom more, and along b, the hardest, 0.93. The barrier between the first two is K = 2.48 MJ/m³, to within about 0.37 from the k-points and their smearing.", "In meV per magnetic atom, the energy along [−0.83 0 1] less that along [0.24 0 1] is made of +0.74 from spin–orbit coupling in second variation and −0.01 from the dipolar fields of every atom's moment (without a sample's shape). Half the change in each element's spin–orbit energy is Co −0.04, Pt +0.59. That splits what two elements cause together equally between them, and would add up to the first part if second order were exact.", "The DFT code's own check of how the spins respond is poor here, so second variation may be far off a self-consistent result."]}, "run_times": {"this_property": ["r²SCAN single point with force-theorem magnetic anisotropy, 3 runs (10 atoms, 288 k-points, spin-polarised): from 76 s to 10 min (7,776-point k-mesh for the non-self-consistent bands) on 16 vCPUs (AMD EPYC), summing to 15 min.", "pymatgen, Ewald sums of magnetic dipoles: 1 s on 4 vCPUs (Intel Xeon).", "Together these used 4.0 vCPU-hours."]}}